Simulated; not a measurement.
{"material": "amorphous Si₅₃Al₄₇ oxynitride with 50% N", "nominal_atomic_percent": {"Al": 19.49, "N": 29.27, "O": 29.27, "Si": 21.97}, "how_its_cells_were_made": "The learned potential PET-MAD-S 1.6 cooled 6 melts of about 99 atoms (starting temperature 3600 to 4100 K) at 79 to 90 K/ps, with its pressure corrected to DFT's, to 45% of their starting temperature, and then to 300 K in a few ps. VASP, in r²SCAN+rVV10 without spin, then relaxed each glass's atoms and volume at 0 K. Springs kept the hot anions from pairing. So fast a quench leaves more disorder than a real glass has, and the composition may really crystallise or unmix.", "cell": "Number 4 of 6. One cell's values scatter about the glass's.", "atoms_in_the_cell": {"Al": 19, "N": 29, "O": 29, "Si": 22}, "structure": {"method": "A learned potential's quench, last relaxed in r²SCAN+rVV10 by our DFT code.", "cubic_cell_side_angstrom": 10.409, "positions_angstrom": {"Al": [[6.94, 1.41, 4.59], [5.69, 4.53, 0.83], [7.03, 7.12, 0.05], [5.3, 9.47, 9.66], [5.95, 7.59, 3.18], [6.02, 1.43, 1.41], [1.02, 1.01, 1.96], [8.7, 4.65, 9.47], [8.36, 3.93, 6.12], [3.43, 4.84, 9.42], [3.09, 3.28, 6.3], [9.62, 2.07, 4.53], [10.15, 4.88, 2.08], [2.31, 0.67, 5.55], [6.65, 7.46, 7.62], [1.93, 6.08, 7.13], [4.74, 7.24, 5.9], [8.9, 0.62, 6.89], [3.28, 0.82, 8.49]], "N": [[1.43, 9.56, 6.2], [3.33, 7.32, 2.1], [4.68, 3.93, 5.49], [10.39, 5.01, 0.05], [8.13, 9.74, 2.55], [3.06, 4.75, 3.45], [0.1, 2.33, 0.96], [9.75, 2.51, 6.36], [3.82, 8.67, 10.38], [4.76, 6.47, 4.21], [9.7, 8.44, 4.52], [0.38, 7.86, 9.05], [2.47, 3.68, 0.03], [8.36, 8.36, 0.0], [7.93, 3.06, 4.37], [0.51, 7.02, 6.46], [1.68, 4.32, 6.77], [8.4, 7.34, 7.83], [5.94, 4.37, 2.76], [3.11, 0.99, 10.36], [5.04, 2.78, 0.69], [4.55, 5.73, 0.07], [4.83, 0.02, 8.23], [8.53, 0.54, 5.04], [1.83, 7.66, 3.92], [1.58, 9.68, 1.5], [5.54, 0.72, 5.53], [9.45, 4.81, 7.69], [9.75, 9.85, 8.0]], "O": [[2.02, 9.9, 8.85], [0.55, 2.81, 8.75], [10.03, 6.21, 3.15], [8.8, 0.52, 0.18], [7.32, 0.25, 7.51], [2.12, 6.01, 9.0], [5.79, 6.09, 6.89], [8.73, 5.83, 5.47], [5.68, 1.15, 3.14], [6.92, 3.78, 7.09], [6.07, 7.92, 9.18], [5.89, 7.46, 1.4], [0.49, 3.67, 3.29], [5.27, 9.04, 3.75], [1.04, 7.06, 1.12], [3.22, 0.14, 4.17], [7.23, 5.38, 10.23], [8.36, 2.99, 9.76], [2.51, 2.22, 2.26], [2.22, 2.45, 4.82], [6.35, 10.27, 0.55], [7.48, 7.03, 3.6], [0.05, 0.77, 3.48], [5.83, 8.58, 6.5], [7.63, 2.24, 1.77], [2.84, 1.62, 7.0], [3.22, 7.02, 6.57], [4.28, 4.11, 7.99], [8.49, 4.49, 2.0]], "Si": [[1.8, 8.1, 2.18], [9.44, 6.36, 6.92], [7.99, 9.73, 0.93], [3.11, 6.53, 3.56], [0.29, 3.58, 7.34], [0.85, 8.2, 5.26], [7.47, 3.67, 2.86], [0.88, 9.19, 7.86], [8.98, 6.91, 4.09], [8.87, 2.07, 0.54], [3.4, 2.45, 0.72], [4.81, 0.09, 4.14], [4.29, 7.24, 0.75], [4.77, 4.7, 3.98], [0.87, 6.54, 10.0], [5.86, 10.3, 6.95], [0.83, 3.42, 10.24], [9.18, 8.48, 8.9], [5.48, 4.43, 6.91], [2.08, 3.36, 3.46], [9.11, 9.9, 3.83], [2.58, 9.79, 0.11]]}}, "density": {"method": "The volume that VASP's r²SCAN+rVV10 gave after the learned potential's quench.", "known_error": "It was 4% from the measured density (root mean square) in 45 oxide glasses and dense films.", "g_per_cm3": 2.95}, "thermal_conductivity": {"method": "Calculated by the harmonic theory of Allen and Feldman, in r²SCAN+rVV10 without spin, by our plane-wave PAW DFT code. That relaxed the cell's atoms again at its volume, to 0.003 eV/Å, and found its force constants by perturbation theory, at 500 eV and Γ. They were interpolated to 4×4×4 wavevectors, with the long-ranged forces of the Born charges. A mode's diffusivity sums its couplings to the others by the heat flux, and we gave that sum's delta function a Gaussian's standard deviation of 1.6 meV, which is four spacings of the lower half of the modes. The modes have Bose–Einstein statistics, and the structure is frozen at every temperature. Anharmonicity, the long free paths of sound waves, any electrons' heat and a film's interfaces are left out.", "known_error": "It usually reads low, and it failed its check on films. For about 55 bulk oxide glasses at room temperature, it gave a median 0.8 of the measured value, and 0.65 to 1.1 for eight in ten. About a quarter of those were measured as diffusivities, which we multiplied by our own heat capacities. For 19 oxide and nitride films the median was 0.8 too, but that range was 0.5 to 1.6, and it predicted the changes between one laboratory's films no better than assuming none. In–Zn and In–Ga–Zn oxides read 0.45 to 0.75, and no oxide of Hf or Zr could be checked. Other temperatures are nearly unchecked, and the cold values can be much lower still, as Si₃N₄'s was at 100 K.", "at_300_k_w_per_m_k": 1.35, "along_x_y_and_z_at_300_k_w_per_m_k": [1.34, 1.34, 1.37], "by_temperature_w_per_m_k": {"100 K": 0.533, "150 K": 0.836, "200 K": 1.06, "250 K": 1.23, "300 K": 1.35, "400 K": 1.51, "500 K": 1.6, "600 K": 1.66}}, "dielectric_response": {"method": "Perturbation theory in r²SCAN+rVV10 by our DFT code, on a shifted 2×2×2 mesh, with the ions' part from the harmonic modes at Γ. One soft mode can dominate that part in a cell.", "known_error": "These weren't themselves checked against measurements. In 356 oxide cells both constants were a median 2% above those of a method in VASP, whose static constant erred by about 25% against measured oxides. That one was 1.6 to 1.8 times too high for five of nine films with much La or Zr, and only 0.4 to 0.6 of the four highest measured constants, those of Nb₂O₅, SrTa₂O₆, LaLuO₃ and a bismuth borate.", "electronic_dielectric_constant": 3.35, "static_dielectric_constant": 8.95, "mean_born_charges_e": {"Al": 2.81, "N": -2.28, "O": -1.96, "Si": 3.16}}, "run_times": ["r²SCAN+rVV10 relaxation, perturbation theory with a field and Allen–Feldman sums in our DFT code (99 atoms): 348 s on 16 vCPUs (AMD EPYC)."]}